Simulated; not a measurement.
{"property": "formation energy and charge levels of a defect in a 2D semiconductor or insulator", "host": "monolayer MoS₂ (2H)", "formula": "MoS2", "defect": "Hf on a site of Mo beside an adatom of H", "symbol": "Hf_Mo–H_ad", "series": ["Atoms on a site of Mo, beside an adatom of H, in monolayer MoS₂, with what is put in changing", "Monolayers with Hf on the site of a cation beside H as an adatom, with the host changing"], "method": "Plane-wave PAW DFT in our DFT code, on a free-standing monolayer that repeats only in its plane, with no symmetry and no vibrations. r²SCAN+rVV10 made 105 rough relaxations in a cell of 48 sites at one k-point, from different sites, remade bonds, random moves and net spins, and from the lowest neutral shapes among 120 relaxations in the learned potential PET-MAD and in another. r²SCAN+rVV10 relaxed the lowest few at each charge in the main cell of 108 sites at Γ, and HSE06, which has no dispersion here, relaxed the lowest few of those, and each charge's shape at the next. r²SCAN+rVV10 also tried HSE06's lowest. rev-vdW-DF2 relaxed only r²SCAN+rVV10's lowest, or failing that HSE06's. Each of these three functionals has its own lattice, which is held. Forces were brought under 0.025 eV/Å. The charges from −2 to +2 were tried. The screened hybrid is a single point on HSE06's structure. It is r²SCAN with a share of exact exchange that follows the sheet's calculated screening, from 6% at short range to 100% at long range. Spin–orbit coupling is only in the values that name it, which are single points with any moment along the normal. Each listed charge's lowest state in the main cell was tested by our DFT code's search for lower electronic states. A charged cell is corrected to a lone defect by our own form of the dielectric-slab correction (after Komsa and others, Phys. Rev. X 4, 031044), with r²SCAN+rVV10's static polarisabilities and the far atoms' potentials.", "lab_check_and_known_error": "This kind missed its lab check for levels, sites and ionisation energies, and passed it for the type of doping. The levels were measured by tunnelling in Mo and W dichalcogenides on substrates, while these sheets are free, and are themselves uncertain by 0.1 to 0.35 eV. With spin–orbit shifts added, HSE06's one-electron levels missed 21 measured depths by 0.30 eV on average (14% of the gap, against a mark of 10%), mostly by being shallower, and ordered 87% of clearly different pairs rightly. Its charge transition levels missed 12 by 0.29 eV (15%), the screened hybrid's by 0.27 (14%), and both ordered only 55% rightly. HSE06 had the measured type of doping in 24 of 26 cases, and the site, shape or spin in 10 of 14, some of them measured on thicker crystals, and two hosts' ionisation energies missed by 3% on average. Before doubtful measurements were set aside those were 25 of 29, 10 of 15 and, for three hosts, 6%. No formation energy was checked against a measurement. In r²SCAN+rVV10, and mostly in Mo and W dichalcogenides, a cell about twice as large moved formation energies and levels by 0.02 eV on average (under 1% of the mean energy or gap), though a shallow carrier's can move by 0.2. In that functional VASP repeated 49 formation energies to 0.02 eV on average (0.7% of their mean size), and 99 levels to under 0.01 eV (0.3% of the gap). In 59 cases from across this kind, a search with three times the starts found an HSE06 state that was over 0.1 eV lower (4% of a typical gap) at 10 of 195 charges, by up to 0.85 eV, though at none in a Mo or W dichalcogenide.", "definitions": "A defect counts as named while its guests stay near their sites and no other atom leaves its own by most of a bond. Other defects of the same atoms, such as swaps, weren't searched in full. Charge transition levels are thermodynamic, between the lowest shapes and spins found at each charge, and include the weakly screened energy of charging a sheet in vacuum. Of the band gaps, only the screened hybrid's and G₀W₀'s have that energy too, so a level just beyond another method's edge (a negative depth) can be inside a free sheet's gap. The screened hybrid's depths can be a few tenths of an eV too large, as its gap is mostly wider than G₀W₀'s and lacks spin–orbit coupling. A substrate or a dielectric would narrow the gap, and make donors and acceptors shallower. A carrier spreads over the cell if its mean weight on the outer half of the atoms is over 60% of that on all. A charge that is only such a carrier isn't counted, and a method that doesn't hold a charge has no value for its levels. A defect that is positive at mid-gap acts as a donor, and one that is negative as an acceptor, while a neutral one may still be a deep trap. There two charges are given where a level lies within 0.1 eV, and a neutral defect's spread carrier counts as given up. The screening length is 2π times the in-plane polarisability. One-electron levels are Kohn–Sham eigenvalues above that method's valence band, aligned by the far atoms with no charge correction. They're among the ten bands on either side of the last filled one, less those that spread over the cell. Without spin or spin–orbit coupling each holds two electrons. HSE06's solid reservoirs have r²SCAN+rVV10's cells, which are scaled to its own minimum unless they hold layers, chains or molecules. In a limit that is rich in one of the host's elements, the monolayer sets the other's, and no further compound is considered. A method in which the monolayer is unstable against its elements has no such limits. Heights count from the bent sheet, and nearest atoms are in Å from the defect's middle, with z along the normal. Moments are Hirshfeld's. A small v is a vacancy.", "notes": ["In HSE06 and r²SCAN+rVV10 neutral Hf_Mo–H_ad is metastable, since the same atoms are lower as another defect, which is described at the end. No barrier between them was calculated, and no other neutral value is of that form.", "Hf_Mo–H_ad(+1) has another spin within 0.05 eV in HSE06, so its spin is undecided.", "Hf_Mo–H_ad(+1) ended with other moments in r²SCAN+rVV10 with spin–orbit coupling than it started with.", "In HSE06 the level to the charge +2 lies well inside the valence band, and isn't listed.", "In r²SCAN+rVV10 the level to the charge -2 lies well inside the conduction band, and isn't listed."], "host_values": {"lattice_constants_Å": {"HSE06": [3.15], "r²SCAN+rVV10": [3.172], "rev-vdW-DF2": [3.17]}, "bonds_in_HSE06_Å": {"Mo–S": [2.39]}, "band_gap_eV": {"HSE06": 2.22, "screened hybrid": 2.75, "r²SCAN+rVV10": 1.77, "rev-vdW-DF2": 1.73, "r²SCAN+rVV10 with spin–orbit coupling": 1.73, "G₀W₀ from r²SCAN, on HSE06's structure": 2.49}, "valence_band_from_the_vacuum_eV": {"HSE06": -6.38, "screened hybrid": -6.66, "r²SCAN+rVV10": -6.16, "rev-vdW-DF2": -6.16, "r²SCAN+rVV10 with spin–orbit coupling": -6.12}, "static_screening_length_in_r²SCAN+rVV10_Å": 42.2, "formation_energy_eV_per_formula_unit": {"HSE06": -2.92, "r²SCAN+rVV10": -2.78, "rev-vdW-DF2": -2.68}}, "formation_energy_when_neutral_eV": {"caution": "Some of these results are doubtful; see the notes after them.", "from hcp Hf, H₂ gas and bcc Mo": {"HSE06": -0.01, "r²SCAN+rVV10": -0.2, "rev-vdW-DF2": 0.1}, "on the two limits": "They are lower bounds, since a guest's own compounds with the host's elements may form first, which can raise them by several eV.", "Mo-rich, with Hf from hcp Hf and H from H₂ gas": {"HSE06": -0.01, "r²SCAN+rVV10": -0.2, "rev-vdW-DF2": 0.1}, "S-rich, with Hf from hcp Hf and H from H₂ gas": {"HSE06": -2.93, "r²SCAN+rVV10": -2.98, "rev-vdW-DF2": -2.57}, "notes_on_the_results": {"caution": ["At the charge 0 the same atoms were 0.2 eV lower as another defect, in HSE06, which isn't counted."]}}, "energy_to_part_it_into_its_two_neutral_defects_eV": {"HSE06": 1.54, "r²SCAN+rVV10": 1.41, "rev-vdW-DF2": 1.4}, "charge_with_the_Fermi_level_at_mid_gap": {"HSE06": "-1", "screened hybrid": "-1", "r²SCAN+rVV10": "-1", "rev-vdW-DF2": "-1"}, "charges_stable_within_the_gap": {"HSE06": [0, -1], "screened hybrid": [1, 0, -1]}, "charge_transition_levels": [{"transition": "(+1/0)", "caution": "Some of these results are doubtful; see the notes after them.", "from_the_vacuum_eV": {"HSE06": -6.41, "screened hybrid": -6.4, "r²SCAN+rVV10": -6.36, "rev-vdW-DF2": -6.37, "r²SCAN+rVV10 with spin–orbit coupling": -6.34}, "above_the_valence_band_eV": {"HSE06": -0.03, "screened hybrid": 0.26, "r²SCAN+rVV10": -0.2, "rev-vdW-DF2": -0.21, "r²SCAN+rVV10 with spin–orbit coupling": -0.22}, "below_the_conduction_band_eV": {"HSE06": 2.26, "screened hybrid": 2.49, "r²SCAN+rVV10": 1.96, "rev-vdW-DF2": 1.94, "r²SCAN+rVV10 with spin–orbit coupling": 1.95}, "notes_on_the_results": {"caution": ["At the charge +1 the same atoms were 0.3 eV lower as another defect, in r²SCAN+rVV10's rough search, which isn't counted. At the charge 0 the same atoms were 0.2 eV lower as another defect, in HSE06, which isn't counted."]}}, {"transition": "(0/-1)", "caution": "Some of these results are doubtful; see the notes after them.", "from_the_vacuum_eV": {"HSE06": -5.48, "screened hybrid": -5.48, "r²SCAN+rVV10": -5.44, "rev-vdW-DF2": -5.5, "r²SCAN+rVV10 with spin–orbit coupling": -5.44}, "above_the_valence_band_eV": {"HSE06": 0.89, "screened hybrid": 1.18, "r²SCAN+rVV10": 0.72, "rev-vdW-DF2": 0.66, "r²SCAN+rVV10 with spin–orbit coupling": 0.69}, "below_the_conduction_band_eV": {"HSE06": 1.33, "screened hybrid": 1.57, "r²SCAN+rVV10": 1.05, "rev-vdW-DF2": 1.07, "r²SCAN+rVV10 with spin–orbit coupling": 1.04}, "notes_on_the_results": {"caution": ["At the charge 0 the same atoms were 0.2 eV lower as another defect, in HSE06, which isn't counted. At the charge -1 the same atoms were 0.2 eV lower as another defect, in r²SCAN+rVV10's rough search, which isn't counted."]}}], "agreement_of_the_methods": "HSE06, r²SCAN+rVV10 and rev-vdW-DF2 disagree on the sign of the formation energy from the elements, and span 0.30 eV, or 150% of the largest. HSE06, screened hybrid, r²SCAN+rVV10 and rev-vdW-DF2 agree on its charge at mid-gap. From the vacuum, the 4 functionals' (+1/0) levels span 0.05 eV, or 2% of HSE06's gap. From the vacuum, the 4 functionals' (0/-1) levels span 0.06 eV, or 3% of HSE06's gap.", "states": [{"charge": 1, "method": "HSE06", "net_spin_μB": 2, "structure": "One Hf lies 0.06 Å sideways from a site of Mo, with 6 S at 2.46, 2.48 (×3) and 2.51 (×2) Å and 6 Mo at 3.18 (×2), 3.22, 3.28 (×2) and 3.35 Å. One H lies 1.27 Å beyond the sheet's outer plane of atoms, with 1 S at 1.35 Å. The Hf and the H are 3.63 Å apart.", "largest_moments_μB": ["Mo 0.34", "Mo 0.33", "Mo 0.31", "Mo 0.30", "Hf 0.18", "S 0.06"], "Bader_charges_e": ["Hf +1.99", "H +0.10"], "one_electron_levels_in_the_gap_eV": {"HSE06": ["1.93: up, empty, 73% on Mo, 26% on S", "0.55: down, empty, 63% on Mo, 30% on S, 7% on Hf", "0.74: down, empty, 52% on Mo, 37% on S, 10% on Hf"], "r²SCAN+rVV10 with spin–orbit coupling": ["0.19: empty", "0.22: empty", "1.62: empty"]}, "charge_correction_eV": 0.8, "nearest_atoms": ["Hf 0.98 0.53 -0.03", "H -0.98 -0.53 2.83", "S -0.76 -0.43 1.51", "S -0.77 -0.43 -1.50", "S 2.62 -0.44 -1.59", "S 2.61 -0.43 1.58", "S 0.91 2.48 1.55", "S 0.92 2.48 -1.58", "S -3.89 -0.40 1.58", "Mo 2.51 -2.25 0.00", "Mo 4.16 0.49 0.00", "S -2.27 -3.16 1.57", "Mo 2.51 3.37 -0.01", "Mo -0.68 -2.30 0.02", "Mo -0.68 3.36 -0.01", "Mo -2.37 0.52 0.02", "S -2.25 2.38 1.54", "S 0.94 -3.15 1.56"], "next_states_found": [{"higher_by_eV": {"HSE06": 0.0}, "net_spin_μB": 0, "structure": "One Hf lies 0.07 Å sideways from a site of Mo, with 6 S at 2.46, 2.48 (×3) and 2.51 (×2) Å and 6 Mo at 3.18 (×2), 3.22, 3.28 (×2) and 3.35 Å. One H lies 1.27 Å beyond the sheet's outer plane of atoms, with 1 S at 1.35 Å. The Hf and the H are 3.62 Å apart. Its moments are opposed (a broken-symmetry state), so this isn't a true gap between multiplets."}, {"higher_by_eV": {"HSE06": 0.2}, "net_spin_μB": 2, "structure": "One Hf lies on a site of Mo, with 1 H at 2.18 Å, 6 S at 2.45, 2.47, 2.50 (×2), 2.53 and 2.71 Å and 6 Mo at 3.17 (×2), 3.23, 3.25 and 3.27 (×2) Å. One H lies 2.02 Å along the normal and 0.73 Å sideways from a site of Mo, with 1 S at 1.39 Å and 1 Hf at 2.18 Å. The Hf and the H are 2.19 Å apart."}]}, {"charge": 0, "method": "HSE06", "net_spin_μB": 1, "structure": "One Hf lies on a site of Mo, with 6 S at 2.48 (×3) and 2.50 (×3) Å and 6 Mo at 3.21 (×4) and 3.27 (×2) Å. One H lies 1.27 Å beyond the sheet's outer plane of atoms, leaning from its nearest atom, with 1 S at 1.35 Å. The Hf and the H are 3.66 Å apart.", "largest_moments_μB": ["Mo 0.33", "Mo 0.33", "Hf 0.11"], "Bader_charges_e": ["Hf +1.98", "H +0.08"], "one_electron_levels_in_the_gap_eV": {"HSE06": ["0.08: up, filled, 56% on Mo, 36% on S, 7% on Hf", "0.10: down, filled, 63% on Mo, 31% on S, 5% on Hf", "0.81: down, empty, 54% on Mo, 35% on S, 10% on Hf"], "r²SCAN+rVV10 with spin–orbit coupling": ["0.01: filled", "0.09: filled", "0.12: filled", "0.35: empty"]}, "nearest_atoms": ["Hf 0.99 0.57 -0.03", "H -0.99 -0.57 2.83", "S -0.70 -0.40 1.52", "S -0.71 -0.41 -1.53", "S 0.97 2.50 -1.59", "S 2.66 -0.41 -1.59", "S 0.97 2.50 1.56", "S 2.65 -0.40 1.56", "S -2.22 -3.13 1.57", "S -3.82 -0.36 1.57", "Mo -0.64 3.33 0.00", "Mo 2.57 -2.22 0.00", "Mo 4.21 0.51 -0.01", "Mo 2.55 3.39 -0.01", "Mo -2.28 0.58 0.02", "Mo -0.64 -2.26 0.02", "S -2.20 2.41 1.55", "S 0.98 -3.11 1.55"], "next_states_found": [{"higher_by_eV": {"HSE06": 0.1}, "net_spin_μB": 1, "structure": "One Hf lies on a site of Mo, with 1 H at 2.15 Å, 6 S at 2.44, 2.49 (×2), 2.52 (×2) and 2.68 Å and 6 Mo at 3.17 (×2), 3.21 (×2) and 3.27 (×2) Å. One H lies 2.01 Å along the normal and 0.70 Å sideways from a site of Mo, with 1 S at 1.40 Å and 1 Hf at 2.15 Å. The Hf and the H are 2.15 Å apart."}]}, {"charge": -1, "method": "HSE06", "net_spin_μB": 0, "structure": "One Hf lies 0.07 Å sideways from a site of Mo, with 6 S at 2.47 (×2) and 2.49 (×4) Å and 6 Mo at 3.15 (×2), 3.21 (×2) and 3.30 (×2) Å. One H lies 1.24 Å beyond the sheet's outer plane of atoms, leaning from its nearest atom, with 1 S at 1.35 Å. The Hf and the H are 3.67 Å apart.", "Bader_charges_e": ["Hf +1.95", "H +0.06"], "one_electron_levels_in_the_gap_eV": {"HSE06": ["0.17: filled, 67% on Mo, 28% on S", "0.23: filled, 65% on Mo, 31% on S, 5% on Hf", "0.30: filled, 51% on Mo, 38% on S, 10% on Hf"], "r²SCAN+rVV10 with spin–orbit coupling": ["0.09 (×2): filled", "0.22 (×2): filled", "0.31 (×2): filled"]}, "charge_correction_eV": 0.71, "nearest_atoms": ["Hf 1.02 0.59 -0.01", "H -1.02 -0.59 2.80", "S -0.69 -0.40 1.50", "S -0.70 -0.40 -1.53", "S 0.96 2.49 -1.60", "S 2.63 -0.42 -1.60", "S 2.63 -0.41 1.59", "S 0.96 2.48 1.59", "S -3.82 -0.37 1.56", "S -2.23 -3.13 1.56", "Mo 2.55 3.33 0.00", "Mo 4.16 0.54 0.00", "Mo -0.64 3.33 0.01", "Mo 2.56 -2.22 0.01", "Mo -2.28 0.56 0.01", "Mo -0.65 -2.26 0.01", "S -2.20 2.40 1.55", "S 0.97 -3.11 1.55"], "next_states_found": [{"higher_by_eV": {"HSE06": 0.07}, "net_spin_μB": 0, "structure": "One Hf lies on a site of Mo, with 1 H at 2.10 Å, 6 S at 2.48 (×3), 2.51 (×2) and 2.68 Å and 6 Mo at 3.20 (×4) and 3.21 (×2) Å. One H lies 1.95 Å along the normal and 0.65 Å sideways from a site of Mo, with 1 S at 1.42 Å and 1 Hf at 2.10 Å. The Hf and the H are 2.09 Å apart."}]}], "lowest_neutral_shapes_of_the_search": [{"method": "r²SCAN+rVV10, roughly, in the small cell", "above_the_lowest_eV": 0.0, "net_spin_μB": 1, "structure": "One Hf lies 0.08 Å sideways from a site of Mo, with 6 S at 2.46 (×2), 2.49 (×2) and 2.51 (×2) Å and 6 Mo at 3.13, 3.16, 3.19, 3.27, 3.32 and 3.36 Å. One H lies 1.27 Å beyond the sheet's outer plane of atoms, leaning from its nearest atom, with 1 S at 1.35 Å. The Hf and the H are 3.64 Å apart."}, {"method": "r²SCAN+rVV10, roughly, in the small cell", "above_the_lowest_eV": 0.08, "net_spin_μB": 1, "structure": "One Hf lies 0.05 Å along the normal from a site of Mo, with 1 H at 2.15 Å, 6 S at 2.44, 2.48, 2.50, 2.52 (×2) and 2.69 Å and 6 Mo at 3.18 (×2), 3.21 (×2) and 3.26 (×2) Å. One H lies 2.00 Å along the normal and 0.69 Å sideways from a site of Mo, with 1 S at 1.40 Å and 1 Hf at 2.15 Å. The Hf and the H are 2.14 Å apart."}, {"method": "r²SCAN+rVV10, roughly, in the small cell", "above_the_lowest_eV": 0.38, "net_spin_μB": 1, "structure": "One Hf lies on a site of Mo, with 6 S at 2.46 (×2), 2.50 (×2), 2.52 and 2.55 Å and 6 Mo at 3.19 (×2), 3.22 and 3.25 (×3) Å. One H lies 0.46 Å beyond the sheet's outer plane of atoms, with 1 S at 1.40 Å and 1 Mo at 2.15 Å. The Hf and the H are 3.58 Å apart."}, {"method": "r²SCAN+rVV10, roughly, in the small cell", "above_the_lowest_eV": 0.54, "net_spin_μB": 1, "structure": "One Hf lies on a site of Mo, with 6 S at 2.48 (×2) and 2.50 (×4) Å and 6 Mo at 3.20 (×2), 3.21 (×2) and 3.25 (×2) Å. One H lies 0.30 Å beyond the sheet's outer plane of atoms, with 1 S at 1.45 Å and 1 Mo at 1.92 Å. The Hf and the H are 3.66 Å apart."}], "the_same_neutral_atoms_as_another_defect": {"lower_by_eV": {"HSE06": 0.16, "r²SCAN+rVV10": 0.26}, "method": "HSE06", "net_spin_μB": 1, "structure": "One Hf lies on a site of Mo, with 1 H at 1.97 Å, 6 S at 2.50 (×4) and 2.53 (×2) Å and 6 Mo at 3.18 (×2), 3.21, 3.25 (×2) and 3.27 Å. One H lies in the sheet's middle plane, in a hollow, with 2 Mo at 1.81 Å and 1 Hf at 1.97 Å. The Hf and the H are 1.97 Å apart."}, "run_times": ["r²SCAN+rVV10 single point in our DFT code (48 atoms): 16 s on 4 vCPUs (AMD EPYC).", "r²SCAN+rVV10 rough relaxations of the search, up to eight in turn, in our DFT code, 15 runs (49 atoms): 319 to 2,830 s each on 4 vCPUs (AMD EPYC, Intel Xeon).", "relaxations with a learned potential, and not DFT (49 atoms): 11 s on one shared H100.", "relaxations with the learned potential PET-MAD, and not DFT (49 atoms): 93 s on 16 vCPUs (Intel Xeon).", "r²SCAN+rVV10 single point in our DFT code, 6 runs (108 to 109 atoms): 28 to 252 s each on 16 vCPUs (AMD EPYC, Intel Xeon).", "r²SCAN+rVV10 relaxation in our DFT code, 16 runs (109 atoms): 79 to 416 s each on 16 vCPUs (AMD EPYC, AMD EPYC 9755, Intel Xeon).", "HSE06 single point in our DFT code (108 atoms): 13 s on one H200.", "HSE06 relaxation in our DFT code, 8 runs (109 atoms): 165 to 920 s each on 16 vCPUs (AMD EPYC, AMD EPYC 9755, Intel Xeon).", "HSE06 relaxation in our DFT code, 2 runs (109 atoms): 20 to 30 s each on one H100.", "r²SCAN+rVV10 search for a lower electronic state in our DFT code, 6 runs (109 atoms): 226 to 837 s each on 16 vCPUs (AMD EPYC, Intel Xeon).", "HSE06 search for a lower electronic state in our DFT code, 6 runs (109 atoms): 43 to 67 s each on one H100.", "screened hybrid single point in our DFT code (108 atoms): 24 s on one H200.", "screened hybrid single point with a search for a lower electronic state in our DFT code, 4 runs (109 atoms): 40 to 118 s each on one H100.", "rev-vdW-DF2 single point in our DFT code (108 atoms): 30 s on 16 vCPUs (AMD EPYC).", "rev-vdW-DF2 relaxation with a search for a lower electronic state in our DFT code, 4 runs (109 atoms): 82 to 394 s each on 16 vCPUs (AMD EPYC, Intel Xeon).", "r²SCAN+rVV10 spin–orbit single point in our DFT code (108 atoms): 11 s on one H200.", "r²SCAN+rVV10 spin–orbit single point with a search for a lower electronic state in our DFT code, 4 runs (109 atoms): 22 to 93 s each on one H100."]}